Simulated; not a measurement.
{"formula": "Li7N2Cl", "space_group": "R-3m", "property": "relaxed structure and formation energy", "method": {"name": "r²SCAN", "program": "dft", "known_error": "On compounds other than oxides and halides in our tests, it missed measured formation enthalpies by 0.06 eV per atom and volumes by 1.6% on average. Its competing phases and elements may have used any of our builds. Put on one zero, their energies agreed within 0.13 meV per atom in nine of ten, but about one magnetic run in fifty ended in another state."}, "notes": ["A learned potential took the relaxation's first steps, and DFT finished it. No distortion of lower symmetry was looked for, except any that an order of spins or orbitals brings, so the crystal may be unstable against one.", "The hull is built from a list of measured and predicted phases of these elements, in the same method. Most of those were relaxed by a learned potential and then loosely by DFT, which in a few left the potential's cell as it was.", "A label such as Li1 counts that element's sites, in the structure's order.", "The formation energy is relative to bcc Li, N₂ molecules and Cl₂ molecules.", "Our list of phases has no other structure of this formula, so none was compared.", "The gap in r²SCAN is typically 20 to 30% too narrow, by our tests."], "values": {"formation_energy_eV_per_atom": -0.782, "energy_above_hull_meV_per_atom": 1, "cohesive_energy_eV_per_atom": 2.97, "band_gap_eV": 1.95, "gap_is_direct": false, "least_direct_gap_eV": 2.05, "density_g_per_cm3": 1.57, "volume_Å3_per_atom": 11.82, "magnetic_order": "none", "dimensions_of_bonding": 3, "is_polar": false, "nearest_neighbours_Å": {"Li–N": 1.91, "Li–Cl": 2.51}, "neighbours": {"Li1": "2 N at 1.93 Å (180° apart)", "Li2": "1 N at 1.91 Å and 3 Cl at 2.51 Å [LiNCl₃, with angles of 92 and 124°]", "Li3": "3 N at 2.10 Å [LiN₃ trigonal plane]", "Li4": "3 N at 2.09 Å [LiN₃ trigonal plane]", "N": "8 Li at 1.91 to 2.10 Å [NLi₈ hexagonal bipyramid]", "Cl": "6 Li at 2.51 Å [ClLi₆ octahedron]"}, "shortest_distances_of_other_pairs_Å": {"Li–Li": 2.12}, "lowest_mixture_of_other_formulas": [{"formula": "Li4NCl", "space_group": "R-3m", "share_of_atoms": 0.6, "formation_energy_eV_per_atom": -1.006, "structure_is_from": "the Materials Project"}, {"formula": "Li3N", "space_group": "P6/mmm", "share_of_atoms": 0.4, "formation_energy_eV_per_atom": -0.446, "structure_is_from": "the Materials Project"}], "energy_above_that_mixture_meV_per_atom": 1}, "structure": {"cell": {"a": 3.615, "c": 31.325}, "sites": [["Li", "3a", 0, 0, 0], ["Li", "6c", 0, 0, 0.1224], ["Li", "6c", 0, 0, 0.2778], ["Li", "6c", 0, 0, 0.4], ["N", "6c", 0, 0, 0.0615], ["Cl", "3b", 0, 0, 0.5]], "relaxed_in": "r²SCAN", "before_relaxation": {"source": "a calculated one from the Alexandria database", "space_group": "R-3m", "cell": {"a": 3.65, "c": 31.619}, "sites": [["Li", "3a", 0, 0, 0], ["Li", "6c", 0, 0, 0.1228], ["Li", "6c", 0, 0, 0.2784], ["Li", "6c", 0, 0, 0.4002], ["N", "6c", 0, 0, 0.0615], ["Cl", "3b", 0, 0, 0.5]]}}, "notes_on_the_results": {"notes": ["Through its 2 N, Li1 shares corners with 14 Li (Li–N–Li 85 to 180°). Through its 1 N and 3 Cl, Li2 shares edges with 3 Li, and corners with 16 Li (Li–N/Cl–Li 86 to 180°). Through their 3 N, Li3 and Li4 each share edges with 3 Li, and corners with 15 Li (Li–N–Li 85 to 179°).", "The relaxed crystal is itself among the listed phases, one from Alexandria.", "No moments survive from a start with parallel spins.", "The band gap is indirect, from the zone-boundary point k = (0, 0, 1.5) to the zone-boundary point k = (0.5, 0, 0.5). The least direct gap lies at Γ. Here k is in the reciprocal axes of the conventional cell."]}, "run_times": {"relaxation_and_ground_state": ["The learned potential PET-MAD, first guess at the structure, which DFT may not use (10 atoms): 9 s on 4 vCPUs (Intel Xeon).", "r²SCAN single point, 2 runs (10 atoms): 4 s (100 k-points, spin-polarised) and 9 s (432 k-points) on 4 vCPUs.", "r²SCAN relaxation (10 atoms, 100 k-points, 6 steps): 11 s on 4 vCPUs (Intel Xeon Platinum 8124M).", "r²SCAN single point with band energies, 2 runs (10 atoms, 100 k-points): 4 s (bands at 29 k-points) and 5 s (bands at 60 k-points) on 4 vCPUs (Intel Xeon).", "Together these used 2.8 vCPU-minutes."]}}